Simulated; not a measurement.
{"formula": "Ba3CaLa2Te6", "space_group": "C2/m", "property": "band gap", "method": {"name": "HSE06, without phonons or spin–orbit coupling, but for the values that name the coupling", "program": "dft", "known_error": "In our tests HSE06 closed several narrow gaps, of up to 0.3 eV, and an optical one of 0.75 eV. A zero can also be false where the real crystal has a lower symmetry."}, "notes": ["The calculation keeps the crystal's symmetry, so it could miss a gap that needs orbitals or charges to order, or atoms to pair."], "values": {"band_gap_eV": 0.0, "band_gap_with_spin_orbit_eV": 0.0}, "structure": {"cell": {"a": 8.144, "b": 14.101, "c": 8.289, "beta": 109.11}, "sites": [["Ba", "2a", 0, 0, 0], ["Ba", "4g", 0, 0.3321, 0], ["Ca", "2d", 0, 0.5, 0.5], ["La", "4h", 0, 0.1663, 0.5], ["Te", "4i", 0.2469, 0, 0.7278], ["Te", "8j", 0.2401, 0.3354, 0.7269]], "relaxed_in": "r²SCAN+rVV10", "starting_structure": "a calculated one from the Alexandria database"}, "ground_state": {"method": "r²SCAN+rVV10", "program": "dft", "energy_above_hull_meV_per_atom": 33, "band_gap_eV": 0.0, "band_gap_with_spin_orbit_eV": 0.0, "magnetic_order": "none"}, "notes_on_the_results": {"notes": ["When HSE06 is made self-consistent with spin–orbit coupling, there is still no gap."]}, "run_times": {"this_property": ["HSE06 single point with band energies (12 atoms, 36 k-points, bands at 10 k-points): 29 s on 32 vCPUs (AMD EPYC).", "r²SCAN+SOC single point with band energies (12 atoms, 4×4×4 k-mesh, with a search for the band edges over many further k-points): 64 s on 16 vCPUs (AMD EPYC).", "HSE06+SOC single point with band energies (12 atoms, 36 k-points, bands at 3 k-points): 2.9 min on 32 vCPUs (AMD EPYC).", "r²SCAN single point (12 atoms, 3×3×3 k-mesh): 11 s on 4 vCPUs (AMD EPYC).", "r²SCAN single point (12 atoms, 6×6×6 k-mesh): 11 s on 16 vCPUs (AMD EPYC).", "r²SCAN single point with band energies (12 atoms, 96 k-points, bands at 150 k-points): 24 s on 16 vCPUs (AMD EPYC).", "Together these used 2.2 vCPU-hours."]}}